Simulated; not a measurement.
{"formula": "KFeAuI5", "space_group": "C2/c", "property": "relaxed structure and formation energy", "method": {"name": "r²SCAN+U+rVV10 (U = 2.5 eV on Fe)", "program": "our DFT code", "known_error": "On oxides and halides with a U in our tests, it missed measured formation enthalpies by 0.03 eV per atom and volumes by 2% on average. Its competing phases and elements may have used any of our builds. Put on one zero, their energies agreed within 0.13 meV per atom in nine of ten, but about one magnetic run in fifty ended in another state."}, "notes": ["A learned potential took the relaxation's first steps, and DFT finished it. No distortion of lower symmetry was looked for, except any that an order of spins or orbitals brings, so the crystal may be unstable against one.", "The values with spin–orbit coupling rest on a further run, with no atom moved and the spins started along c. All the others leave it out. In our tests on six compounds, our DFT code and VASP differed by 0.01 eV per atom on average in the coupling's effect on the formation energy.", "The hull is built from a list of measured and predicted phases of these elements, in the same method. Most of those were relaxed by a learned potential and then loosely by DFT, which in a few left the potential's cell as it was.", "The energies of the metals with a U, and of O₂, F₂ and Cl₂, each have a shift that is fitted to measured formation enthalpies.", "A label such as I1 counts that element's sites, in the structure's order.", "The formation energy is relative to bcc K, Fe's fitted energy, fcc Au and solid I₂.", "Our list of phases has no other structure of this formula, so none was compared.", "In our tests on five chlorides and bromides, the gap in r²SCAN with a U was up to 1.5 eV too narrow.", "r²SCAN+U+rVV10 can choose the wrong magnetic order, or give one to a crystal that really has none."], "structure": {"cell": {"a": 10.677, "b": 19.016, "c": 7.774, "beta": 125.81}, "sites": [["K", "4e", 0, 0.4142, 0.25], ["Fe", "4e", 0, 0.6609, 0.25], ["Au", "4a", 0, 0, 0], ["I", "4e", 0, 0.0913, 0.25], ["I", "8f", 0.1147, 0.2674, 0.5988], ["I", "8f", 0.2101, 0.4242, 0.0347]], "relaxed_in": "r²SCAN+U+rVV10 (U = 2.5 eV on Fe)", "before_relaxation": {"source": "a calculated one from the Alexandria database", "space_group": "C2/c", "cell": {"a": 11.694, "b": 19.298, "c": 7.983, "beta": 120.64}, "sites": [["K", "4e", 0, 0.4151, 0.25], ["Fe", "4e", 0, 0.6511, 0.25], ["Au", "4a", 0, 0, 0], ["I", "4e", 0, 0.0865, 0.25], ["I", "8f", 0.0983, 0.2748, 0.5915], ["I", "8f", 0.1843, 0.4285, 0.0064]]}}, "values": {"formation_energy_eV_per_atom": -0.529, "energy_above_hull_meV_per_atom": 88, "band_gap_eV": 1.25, "gap_is_direct": false, "least_direct_gap_eV": 1.28, "density_g_per_cm3": 4.81, "volume_Å3_per_atom": 40.0, "magnetic_order": "antiferromagnetic", "kind_of_order_is_decided_in_this_method": true, "net_moment_μB_per_formula_unit": 0.0, "formation_energy_with_spin_orbit_eV_per_atom": -0.51, "band_gap_with_spin_orbit_eV": 1.15, "dimensions_of_bonding": 1, "is_polar": false, "nearest_neighbours_Å": {"Fe–I": 2.54, "Au–I": 2.61, "K–I": 3.5}, "neighbours": {"K": "6 I (2 at 3.50, 2 at 3.57 and 2 at 3.68 Å) [2 more I at 4.40 Å]", "Fe": "4 I (2 at 2.54 and 2 at 2.60 Å) [FeI₄ tetrahedron, angles 103 to 115°]", "Au": "6 I (2 at 2.61, 2 at 3.41 and 2 at 3.56 Å, the nearest two 180° apart)", "I1": "2 Au at 2.61 Å (96° apart)", "I2": "1 Fe at 2.54 Å and 1 K at 3.57 Å", "I3": "1 Fe at 2.60 Å, 2 Au at 3.41 and 3.56 Å and 2 K at 3.50 and 3.68 Å"}, "shortest_distances_of_other_pairs_Å": {"Au–Au": 3.89}, "lowest_mixture_of_other_formulas": [{"formula": "KAuI3", "space_group": "P2_1/c", "share_of_atoms": 0.625, "formation_energy_eV_per_atom": -0.728, "structure_is_from": "the Materials Project"}, {"formula": "FeI2", "space_group": "C2/m", "share_of_atoms": 0.375, "formation_energy_eV_per_atom": -0.431, "structure_is_from": "the Materials Project"}], "energy_above_that_mixture_meV_per_atom": 88}, "notes_on_the_results": {"notes": ["Through its 4 I, Fe shares corners with 4 Au. Through its 6 I, Au shares faces with 2 Au, and corners with 4 Fe. That count leaves out K.", "The strongest bonds, judged by their lengths, form chains, and the shortest contact between those is Au–I at 3.41 Å.", "Occupations of the d shells' natural orbitals, out of 1 for each spin, with U = 2.5 eV on Fe: Fe, majority 1.00 × 5 and minority 0.41, 0.30, 0.28, 0.11, 0.08.", "The band gap is indirect, from a point near k = (0.4, 0.11, 0.17) to a point near k = (0.3, 0, −0.42). The least direct gap lies at a point near k = (0.24, 0, 0.25). Here k is in the reciprocal axes of the conventional cell."]}, "run_times": {"relaxation_and_ground_state": ["The learned potential PET-OMat, first guess at the structure, which DFT may not use (16 atoms): 13 s on 4 vCPUs (AMD EPYC).", "Our DFT code, r²SCAN+U+rVV10 single point (16 atoms, 12 k-points, spin-polarised): 77 s on 4 vCPUs (Intel Xeon).", "Our DFT code, r²SCAN+U+rVV10 single point, 22 runs: from 11 s (16 atoms, 36 k-points, light settings) to 1.7 min (32 atoms, 20 k-points, spin-polarised, light settings) on 16 vCPUs (Intel Xeon), summing to 16 min.", "Our DFT code, r²SCAN+U+rVV10 relaxation, 4 runs (16 atoms, spin-polarised): from 38 s (36 k-points, 4 steps) to 1.7 min (60 k-points, 5 steps) on 16 vCPUs (Intel Xeon), summing to 4.2 min.", "Our DFT code, r²SCAN+U+rVV10 single point with band energies, 5 runs (16 atoms, spin-polarised): from 31 s (12 k-points, bands at 13 k-points) to 2.7 min (60 k-points, bands at 62 k-points) on 16 vCPUs, summing to 6.8 min.", "Our DFT code, r²SCAN+U+rVV10+SOC single point with band energies (16 atoms, 12 k-points, bands at 13 k-points): 86 s on 16 vCPUs (Intel Xeon).", "Together these used 7.7 vCPU-hours."]}}